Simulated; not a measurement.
{"formula": "Ca7Bi3N2", "space_group": "I4/mmm", "property": "relaxed structure and formation energy", "method": {"name": "r²SCAN+rVV10", "program": "dft", "known_error": "On compounds with a large volume per atom in our tests, it missed measured formation enthalpies by 0.06 eV per atom and volumes by 1.7% on average. Its competing phases and elements may have used any of our builds. Put on one zero, their energies agreed within 0.13 meV per atom in nine of ten, but about one magnetic run in fifty ended in another state."}, "notes": ["A learned potential took the relaxation's first steps, and DFT finished it. No distortion of lower symmetry was looked for, except any that an order of spins or orbitals brings, so the crystal may be unstable against one.", "The values with spin–orbit coupling rest on a further run, with no atom moved. All the others leave it out.", "The hull is built from a list of measured and predicted phases of these elements, in the same method. Most of those were relaxed by a learned potential and then loosely by DFT, which in a few left the potential's cell as it was.", "Without spin–orbit coupling, which lowers free atoms of Tl, Pb, Bi and Po, the cohesive energy is too high.", "The states at the Fermi level are averaged over about 0.1 eV.", "A label such as Ca1 counts that element's sites, in the structure's order.", "The formation energy is relative to fcc Ca, rhombohedral Bi and N₂ molecules.", "Our list of phases has no other structure of this formula, so none was compared."], "values": {"formation_energy_eV_per_atom": -1.172, "energy_above_hull_meV_per_atom": 29, "cohesive_energy_eV_per_atom": 3.9, "band_gap_eV": 0.0, "states_at_fermi_level_per_eV_per_atom": 0.27, "unenhanced_sommerfeld_coefficient_mJ_per_K2_per_mol_of_atoms": 0.63, "density_g_per_cm3": 5.14, "volume_Å3_per_atom": 25.17, "magnetic_order": "none", "formation_energy_with_spin_orbit_eV_per_atom": -1.168, "band_gap_with_spin_orbit_eV": 0.0, "states_at_fermi_level_with_spin_orbit_per_eV_per_atom": 0.25, "dimensions_of_bonding": 3, "is_polar": false, "nearest_neighbours_Å": {"Ca–N": 2.42, "Ca–Bi": 3.25}, "neighbours": {"Ca1": "2 N at 2.45 Å (180° apart) and 4 Bi at 3.42 Å", "Ca2": "1 N at 2.50 Å and 5 Bi (1 at 3.25 and 4 at 3.42 Å)", "Ca3": "2 N at 2.42 Å (180° apart), 4 Bi (2 at 3.32 and 2 at 3.45 Å) and 8 Ca (4 at 3.42, 2 at 3.45 and 2 at 3.47 Å)", "Bi1": "12 Ca (4 at 3.42 and 8 at 3.45 Å) [cuboctahedron]", "Bi2": "9 Ca (1 at 3.25, 4 at 3.32 and 4 at 3.42 Å)", "N": "6 Ca (4 at 2.42, 1 at 2.45 and 1 at 2.50 Å) [NCa₆ octahedron]"}, "lowest_mixture_of_other_formulas": [{"formula": "Ca3BiN", "space_group": "Pm-3m", "share_of_atoms": 0.833, "formation_energy_eV_per_atom": -1.254, "structure_is_from": "the Materials Project"}, {"formula": "Ca11Bi10", "space_group": "I4/mmm", "share_of_atoms": 0.146, "formation_energy_eV_per_atom": -0.98, "structure_is_from": "the Materials Project"}, {"formula": "CaBi2", "space_group": "Cmcm", "share_of_atoms": 0.021, "formation_energy_eV_per_atom": -0.641, "structure_is_from": "the Materials Project"}], "energy_above_that_mixture_meV_per_atom": 29}, "structure": {"cell": {"a": 4.832, "c": 25.872}, "sites": [["Ca", "2a", 0, 0, 0], ["Ca", "4e", 0, 0, 0.1914], ["Ca", "8g", 0, 0.5, 0.095], ["Bi", "2b", 0, 0, 0.5], ["Bi", "4e", 0, 0, 0.3172], ["N", "4e", 0, 0, 0.0948]], "relaxed_in": "r²SCAN+rVV10", "before_relaxation": {"source": "a calculated one from the Alexandria database", "space_group": "I4/mmm", "cell": {"a": 4.886, "c": 26.171}, "sites": [["Ca", "2a", 0, 0, 0], ["Ca", "4e", 0, 0, 0.1908], ["Ca", "8g", 0, 0.5, 0.0952], ["Bi", "2b", 0, 0, 0.5], ["Bi", "4e", 0, 0, 0.3169], ["N", "4e", 0, 0, 0.0948]]}}, "notes_on_the_results": {"notes": ["The relaxed crystal is itself among the listed phases, one from Alexandria.", "No moments survive from a start with parallel spins."]}, "run_times": {"relaxation_and_ground_state": ["The learned potential PET-MAD, first guess at the structure, which DFT may not use (12 atoms): 21 s on 4 vCPUs (Intel Xeon).", "r²SCAN+rVV10 single point, 4 runs (12 atoms): from 7 s (100 k-points, light settings) to 16 s (288 k-points) on 4 vCPUs, summing to 44 s.", "r²SCAN+rVV10 relaxation (12 atoms, 128 k-points, 4 steps): 38 s on 4 vCPUs (Intel Xeon Platinum 8375C).", "r²SCAN+rVV10 single point with band energies (12 atoms, 144 k-points, bands at 91 k-points): 23 s on 4 vCPUs (AMD EPYC 9R45).", "r²SCAN+rVV10 single point with density of states (12 atoms, 72 k-points, 576-point k-mesh for the density of states): 41 s on 4 vCPUs (Intel Xeon Platinum 8259CL).", "r²SCAN+rVV10+SOC single point with density of states (12 atoms, 72 k-points, 576-point k-mesh for the density of states): 53 s on 4 vCPUs (Intel Xeon 6975P-C).", "Together these used 15 vCPU-minutes."]}}